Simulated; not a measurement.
{"formula": "Y2Cu2Ga", "space_group": "C2/c", "property": "electric field gradients and quadrupole couplings", "method": {"name": "r²SCAN", "program": "dft", "known_error": "In our tests on 74 crystals, 83 quadrupole couplings of various elements lay typically 10% from the measured ones, and within 25% four times in five, though small ones can be far off."}, "notes": ["The gradients are for atoms at rest. Vzz is the tensor's principal value of largest size. A coupling is the size of eQVzz/h, for the isotope's tabulated quadrupole moment Q (Stone, IAEA, INDC(NDS)-0833, 2021)."], "caution": "Some of these results are doubtful; see the notes after them.", "values": {"sites": {"Y": {"Vzz_1e21_V_per_m2": 5.29, "asymmetry": 0.59}, "Cu": {"Vzz_1e21_V_per_m2": 4.6, "asymmetry": 0.2, "Vzz_axis": "at 89° to its shortest bond (to Cu)", "isotope": "63Cu", "quadrupole_coupling_size_MHz": 24.5, "highest_NQR_line_MHz": 12.3}, "Ga": {"Vzz_1e21_V_per_m2": -0.59, "asymmetry": 0.38, "isotope": "69Ga", "quadrupole_coupling_size_MHz": 2.45, "highest_NQR_line_MHz": 1.26}}}, "structure": {"cell": {"a": 9.434, "b": 5.473, "c": 7.785, "beta": 103.53}, "sites": [["Y", "8f", 0.1489, 0.1453, 0.1497], ["Cu", "8f", 0.137, 0.3629, 0.4992], ["Ga", "4e", 0, 0.649, 0.25]], "relaxed_in": "r²SCAN", "starting_structure": "a calculated one from the Alexandria database"}, "ground_state": {"method": "r²SCAN", "program": "dft", "energy_above_hull_meV_per_atom": 32, "magnetic_order": "none"}, "notes_on_the_results": {"notes": ["By Löwdin's projections, Cu's d orbitals hold 9.69 electrons, and dxy + dx²−y² − (dxz + dyz)/2 − dz² is +0.02, with z along the axis of Vzz. These counts move charge from anions to cations, so they compare only between sites with like neighbours, and to about 0.03 electron. A positive imbalance makes Vzz more positive, but uneven p orbitals, which aren't counted, often outweigh it.", "At Y and Ga, a coarser mesh of k-points may change the gradient by up to a quarter, or by 0.04 × 10²¹ V/m² where it is small."]}, "run_times": {"this_property": ["r²SCAN single point with electric field gradients, 2 runs (10 atoms): 34 s (1,008 k-points) and 63 s (2,160 k-points) on 16 vCPUs (Intel Xeon).", "r²SCAN single point (10 atoms, 486 k-points): 55 s on 16 vCPUs (Intel Xeon).", "Together these used 41 vCPU-minutes."]}}